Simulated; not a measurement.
{"series": "A molecule breaks one of a surface atom's bonds (the etchant: HF; the proton's relay: none; the surface: Si₀.₅Ge₀.₅(100)-(2×1), with one H on each dimer atom; the site: 2; the bond: to *Si (a back bond); the atom's bonds to the solid: 3)", "what_changes": "the atom's end groups", "about": "These values are gathered from the members' own records, and the series may have further members that aren't given here. A pair of members is compared in the methods that have both. The methods disagree on it if two put it in opposite orders, each by more than any stated margin, and it's otherwise too close to tell if one is within that margin. Signs are counted likewise. A percentage is null where the mean size is within the margin. Agreement between methods doesn't show that they're right.", "quantities": [{"quantity": "the barrier from the lowest earlier minimum on the surface to the saddle, in eV", "methods_and_checks": ["Plane-wave PAW DFT on slabs in VASP 6.6.1, with no zero-point terms. A learned potential proposed the structures, r²SCAN+rVV10 converged them, and any other method is a single point on those. Where 17 saddles from the same search were set against experiments, mostly for small molecules on silicon and metals, r²SCAN+rVV10's energy from the gas was off by 0.38 eV on average (70% of their mean size), and too low in 16. Against seven measured activation energies of eliminations from silanes, halodisilanes and germanes in the gas, r²SCAN+rVV10 with zero-point terms was off by 0.18 eV on average (8%), and missed our mark on the changes between like reactions (0.28 eV off, or about 100% of their mean size). On those molecules ωB97M-V (7%) and CCSD(T) (5%) met our marks. The highest step of one atom's removal didn't predict the measured activation energies of eight whole etches of Si and SiO₂, and missed our mark. Three of those, all by halogens or their atoms, had a stage for which no path to a stable product was found, and the other five were off by 0.8 eV on average (about 80%). These checks, and any counts of repeated searches, are from calculations in our DFT code, another code. The quickest 26 of 28 steps that were searched afresh in both codes had the same sort of outcome, though in one a search found only a part of the path. Their r²SCAN+rVV10 barriers and other energies differed by a mean 0.018 eV (under 2%), and by at most 0.05 eV but for two reaction energies (0.13 and 0.28 eV), whose searches probably found different products. The other 2 weren't compared. RPBE has no dispersion term, so can put a state that dispersion binds, as it does a large adsorbed molecule, far too high. The methods' agreement is therefore also counted without it. A value “on a cluster” is a hybrid's on the slab, corrected to the named method on a cluster that is cut from it, and so isn't independent of that hybrid's."], "members": [{"member": "F", "note": "Its own record lists a doubt.", "r²SCAN+rVV10": 1.55, "HSE06-D3(BJ)": 1.73, "rev-vdW-DF2": 1.49, "RPBE": 1.59, "ωB97M-V on a cluster": 1.8}, {"member": "H", "note": "Its own record lists a doubt.", "r²SCAN+rVV10": 1.61, "HSE06-D3(BJ)": 1.79, "rev-vdW-DF2": 1.5, "RPBE": 1.66, "ωB97M-V on a cluster": 1.83}], "agreement": {"margin": 0.03, "all methods but RPBE and ωB97M-V on a cluster": {"on_each_member's_sign": {"agree": 2, "disagree": 0}, "on_each_pair's_order": {"agree": 0, "disagree": 0, "too_close_to_tell": 1}}, "all methods": {"on_each_member's_sign": {"agree": 2, "disagree": 0}, "on_each_pair's_order": {"agree": 0, "disagree": 0, "too_close_to_tell": 1}}, "HSE06-D3(BJ) against r²SCAN+rVV10": {"on_each_member's_sign": {"agree": 2, "disagree": 0}, "on_each_pair's_order": {"agree": 1, "disagree": 0}, "mean_difference": 0.18, "mean_absolute_difference_as_percent_of_the_mean_size": 11.4, "mean_absolute_difference_in_changes_between_members_as_percent_of_their_mean_size": 0.0}, "rev-vdW-DF2 against r²SCAN+rVV10": {"on_each_member's_sign": {"agree": 2, "disagree": 0}, "on_each_pair's_order": {"agree": 0, "disagree": 0, "too_close_to_tell": 1}, "mean_difference": -0.085, "mean_absolute_difference_as_percent_of_the_mean_size": 5.4, "mean_absolute_difference_in_changes_between_members_as_percent_of_their_mean_size": 83.3}, "RPBE against r²SCAN+rVV10": {"on_each_member's_sign": {"agree": 2, "disagree": 0}, "on_each_pair's_order": {"agree": 1, "disagree": 0}, "mean_difference": 0.045, "mean_absolute_difference_as_percent_of_the_mean_size": 2.8, "mean_absolute_difference_in_changes_between_members_as_percent_of_their_mean_size": 16.7}, "ωB97M-V on a cluster against r²SCAN+rVV10": {"on_each_member's_sign": {"agree": 2, "disagree": 0}, "on_each_pair's_order": {"agree": 0, "disagree": 0, "too_close_to_tell": 1}, "mean_difference": 0.235, "mean_absolute_difference_as_percent_of_the_mean_size": 14.9, "mean_absolute_difference_in_changes_between_members_as_percent_of_their_mean_size": 50.0}}}, {"quantity": "the largest rise on the whole way from the reactants to the products, any desorption included, in eV", "methods_and_checks": ["Plane-wave PAW DFT on slabs in VASP 6.6.1, with no zero-point terms. A learned potential proposed the structures, r²SCAN+rVV10 converged them, and any other method is a single point on those. Where 17 saddles from the same search were set against experiments, mostly for small molecules on silicon and metals, r²SCAN+rVV10's energy from the gas was off by 0.38 eV on average (70% of their mean size), and too low in 16. Against seven measured activation energies of eliminations from silanes, halodisilanes and germanes in the gas, r²SCAN+rVV10 with zero-point terms was off by 0.18 eV on average (8%), and missed our mark on the changes between like reactions (0.28 eV off, or about 100% of their mean size). On those molecules ωB97M-V (7%) and CCSD(T) (5%) met our marks. The highest step of one atom's removal didn't predict the measured activation energies of eight whole etches of Si and SiO₂, and missed our mark. Three of those, all by halogens or their atoms, had a stage for which no path to a stable product was found, and the other five were off by 0.8 eV on average (about 80%). These checks, and any counts of repeated searches, are from calculations in our DFT code, another code. The quickest 26 of 28 steps that were searched afresh in both codes had the same sort of outcome, though in one a search found only a part of the path. Their r²SCAN+rVV10 barriers and other energies differed by a mean 0.018 eV (under 2%), and by at most 0.05 eV but for two reaction energies (0.13 and 0.28 eV), whose searches probably found different products. The other 2 weren't compared. RPBE has no dispersion term, so can put a state that dispersion binds, as it does a large adsorbed molecule, far too high. The methods' agreement is therefore also counted without it. A value “on a cluster” is a hybrid's on the slab, corrected to the named method on a cluster that is cut from it, and so isn't independent of that hybrid's."], "members": [{"member": "F", "note": "Its own record lists a doubt.", "r²SCAN+rVV10": 1.55, "HSE06-D3(BJ)": 1.73, "rev-vdW-DF2": 1.49, "RPBE": 1.59, "ωB97M-V on a cluster": 1.8}, {"member": "H", "note": "Its own record lists a doubt.", "r²SCAN+rVV10": 1.61, "HSE06-D3(BJ)": 1.79, "rev-vdW-DF2": 1.5, "RPBE": 1.69, "ωB97M-V on a cluster": 1.83}], "agreement": {"margin": 0.03, "all methods but RPBE and ωB97M-V on a cluster": {"on_each_member's_sign": {"agree": 2, "disagree": 0}, "on_each_pair's_order": {"agree": 0, "disagree": 0, "too_close_to_tell": 1}}, "all methods": {"on_each_member's_sign": {"agree": 2, "disagree": 0}, "on_each_pair's_order": {"agree": 0, "disagree": 0, "too_close_to_tell": 1}}, "HSE06-D3(BJ) against r²SCAN+rVV10": {"on_each_member's_sign": {"agree": 2, "disagree": 0}, "on_each_pair's_order": {"agree": 1, "disagree": 0}, "mean_difference": 0.18, "mean_absolute_difference_as_percent_of_the_mean_size": 11.4, "mean_absolute_difference_in_changes_between_members_as_percent_of_their_mean_size": 0.0}, "rev-vdW-DF2 against r²SCAN+rVV10": {"on_each_member's_sign": {"agree": 2, "disagree": 0}, "on_each_pair's_order": {"agree": 0, "disagree": 0, "too_close_to_tell": 1}, "mean_difference": -0.085, "mean_absolute_difference_as_percent_of_the_mean_size": 5.4, "mean_absolute_difference_in_changes_between_members_as_percent_of_their_mean_size": 83.3}, "RPBE against r²SCAN+rVV10": {"on_each_member's_sign": {"agree": 2, "disagree": 0}, "on_each_pair's_order": {"agree": 1, "disagree": 0}, "mean_difference": 0.06, "mean_absolute_difference_as_percent_of_the_mean_size": 3.8, "mean_absolute_difference_in_changes_between_members_as_percent_of_their_mean_size": 66.7}, "ωB97M-V on a cluster against r²SCAN+rVV10": {"on_each_member's_sign": {"agree": 2, "disagree": 0}, "on_each_pair's_order": {"agree": 0, "disagree": 0, "too_close_to_tell": 1}, "mean_difference": 0.235, "mean_absolute_difference_as_percent_of_the_mean_size": 14.9, "mean_absolute_difference_in_changes_between_members_as_percent_of_their_mean_size": 50.0}}}, {"quantity": "the saddle's energy from the gas, in eV", "methods_and_checks": ["Plane-wave PAW DFT on slabs in VASP 6.6.1, with no zero-point terms. A learned potential proposed the structures, r²SCAN+rVV10 converged them, and any other method is a single point on those. Where 17 saddles from the same search were set against experiments, mostly for small molecules on silicon and metals, r²SCAN+rVV10's energy from the gas was off by 0.38 eV on average (70% of their mean size), and too low in 16. Against seven measured activation energies of eliminations from silanes, halodisilanes and germanes in the gas, r²SCAN+rVV10 with zero-point terms was off by 0.18 eV on average (8%), and missed our mark on the changes between like reactions (0.28 eV off, or about 100% of their mean size). On those molecules ωB97M-V (7%) and CCSD(T) (5%) met our marks. The highest step of one atom's removal didn't predict the measured activation energies of eight whole etches of Si and SiO₂, and missed our mark. Three of those, all by halogens or their atoms, had a stage for which no path to a stable product was found, and the other five were off by 0.8 eV on average (about 80%). These checks, and any counts of repeated searches, are from calculations in our DFT code, another code. The quickest 26 of 28 steps that were searched afresh in both codes had the same sort of outcome, though in one a search found only a part of the path. Their r²SCAN+rVV10 barriers and other energies differed by a mean 0.018 eV (under 2%), and by at most 0.05 eV but for two reaction energies (0.13 and 0.28 eV), whose searches probably found different products. The other 2 weren't compared. RPBE has no dispersion term, so can put a state that dispersion binds, as it does a large adsorbed molecule, far too high. The methods' agreement is therefore also counted without it. A value “on a cluster” is a hybrid's on the slab, corrected to the named method on a cluster that is cut from it, and so isn't independent of that hybrid's."], "members": [{"member": "F", "note": "Its own record lists a doubt.", "r²SCAN+rVV10": 1.16, "HSE06-D3(BJ)": 1.4, "rev-vdW-DF2": 1.14, "RPBE": 1.53, "ωB97M-V on a cluster": 1.45}, {"member": "H", "note": "Its own record lists a doubt.", "r²SCAN+rVV10": 1.37, "HSE06-D3(BJ)": 1.6, "rev-vdW-DF2": 1.29, "RPBE": 1.69, "ωB97M-V on a cluster": 1.64}], "agreement": {"margin": 0.03, "all methods but RPBE and ωB97M-V on a cluster": {"on_each_member's_sign": {"agree": 2, "disagree": 0}, "on_each_pair's_order": {"agree": 1, "disagree": 0}}, "all methods": {"on_each_member's_sign": {"agree": 2, "disagree": 0}, "on_each_pair's_order": {"agree": 1, "disagree": 0}}, "HSE06-D3(BJ) against r²SCAN+rVV10": {"on_each_member's_sign": {"agree": 2, "disagree": 0}, "on_each_pair's_order": {"agree": 1, "disagree": 0}, "mean_difference": 0.235, "mean_absolute_difference_as_percent_of_the_mean_size": 18.6, "mean_absolute_difference_in_changes_between_members_as_percent_of_their_mean_size": 4.8}, "rev-vdW-DF2 against r²SCAN+rVV10": {"on_each_member's_sign": {"agree": 2, "disagree": 0}, "on_each_pair's_order": {"agree": 1, "disagree": 0}, "mean_difference": -0.05, "mean_absolute_difference_as_percent_of_the_mean_size": 4.0, "mean_absolute_difference_in_changes_between_members_as_percent_of_their_mean_size": 28.6}, "RPBE against r²SCAN+rVV10": {"on_each_member's_sign": {"agree": 2, "disagree": 0}, "on_each_pair's_order": {"agree": 1, "disagree": 0}, "mean_difference": 0.345, "mean_absolute_difference_as_percent_of_the_mean_size": 27.3, "mean_absolute_difference_in_changes_between_members_as_percent_of_their_mean_size": 23.8}, "ωB97M-V on a cluster against r²SCAN+rVV10": {"on_each_member's_sign": {"agree": 2, "disagree": 0}, "on_each_pair's_order": {"agree": 1, "disagree": 0}, "mean_difference": 0.28, "mean_absolute_difference_as_percent_of_the_mean_size": 22.1, "mean_absolute_difference_in_changes_between_members_as_percent_of_their_mean_size": 9.5}}}, {"quantity": "the adsorption energy, in eV", "methods_and_checks": ["Plane-wave PAW DFT on slabs in VASP 6.6.1, with no zero-point terms. A learned potential proposed the structures, r²SCAN+rVV10 converged them, and any other method is a single point on those. Where 17 saddles from the same search were set against experiments, mostly for small molecules on silicon and metals, r²SCAN+rVV10's energy from the gas was off by 0.38 eV on average (70% of their mean size), and too low in 16. Against seven measured activation energies of eliminations from silanes, halodisilanes and germanes in the gas, r²SCAN+rVV10 with zero-point terms was off by 0.18 eV on average (8%), and missed our mark on the changes between like reactions (0.28 eV off, or about 100% of their mean size). On those molecules ωB97M-V (7%) and CCSD(T) (5%) met our marks. The highest step of one atom's removal didn't predict the measured activation energies of eight whole etches of Si and SiO₂, and missed our mark. Three of those, all by halogens or their atoms, had a stage for which no path to a stable product was found, and the other five were off by 0.8 eV on average (about 80%). These checks, and any counts of repeated searches, are from calculations in our DFT code, another code. The quickest 26 of 28 steps that were searched afresh in both codes had the same sort of outcome, though in one a search found only a part of the path. Their r²SCAN+rVV10 barriers and other energies differed by a mean 0.018 eV (under 2%), and by at most 0.05 eV but for two reaction energies (0.13 and 0.28 eV), whose searches probably found different products. The other 2 weren't compared. RPBE has no dispersion term, so can put a state that dispersion binds, as it does a large adsorbed molecule, far too high. The methods' agreement is therefore also counted without it. A value “on a cluster” is a hybrid's on the slab, corrected to the named method on a cluster that is cut from it, and so isn't independent of that hybrid's."], "members": [{"member": "F", "note": "Its own record lists a doubt.", "r²SCAN+rVV10": -0.39, "HSE06-D3(BJ)": -0.33, "rev-vdW-DF2": -0.35, "RPBE": -0.06, "ωB97M-V on a cluster": -0.35}, {"member": "H", "note": "Its own record lists a doubt.", "r²SCAN+rVV10": -0.24, "HSE06-D3(BJ)": -0.19, "rev-vdW-DF2": -0.2, "RPBE": 0.03, "ωB97M-V on a cluster": -0.19}], "agreement": {"margin": 0.03, "all methods but RPBE and ωB97M-V on a cluster": {"on_each_member's_sign": {"agree": 2, "disagree": 0}, "on_each_pair's_order": {"agree": 1, "disagree": 0}}, "all methods": {"on_each_member's_sign": {"agree": 1, "disagree": 0, "too_close_to_tell": 1}, "on_each_pair's_order": {"agree": 1, "disagree": 0}}, "HSE06-D3(BJ) against r²SCAN+rVV10": {"on_each_member's_sign": {"agree": 2, "disagree": 0}, "on_each_pair's_order": {"agree": 1, "disagree": 0}, "mean_difference": 0.055, "mean_absolute_difference_as_percent_of_the_mean_size": 17.5, "mean_absolute_difference_in_changes_between_members_as_percent_of_their_mean_size": 6.7}, "rev-vdW-DF2 against r²SCAN+rVV10": {"on_each_member's_sign": {"agree": 2, "disagree": 0}, "on_each_pair's_order": {"agree": 1, "disagree": 0}, "mean_difference": 0.04, "mean_absolute_difference_as_percent_of_the_mean_size": 12.7, "mean_absolute_difference_in_changes_between_members_as_percent_of_their_mean_size": 0.0}, "RPBE against r²SCAN+rVV10": {"on_each_member's_sign": {"agree": 1, "disagree": 0, "too_close_to_tell": 1}, "on_each_pair's_order": {"agree": 1, "disagree": 0}, "mean_difference": 0.3, "mean_absolute_difference_as_percent_of_the_mean_size": 95.2, "mean_absolute_difference_in_changes_between_members_as_percent_of_their_mean_size": 40.0}, "ωB97M-V on a cluster against r²SCAN+rVV10": {"on_each_member's_sign": {"agree": 2, "disagree": 0}, "on_each_pair's_order": {"agree": 1, "disagree": 0}, "mean_difference": 0.045, "mean_absolute_difference_as_percent_of_the_mean_size": 14.3, "mean_absolute_difference_in_changes_between_members_as_percent_of_their_mean_size": 6.7}}}, {"quantity": "the reaction energy, in eV", "methods_and_checks": ["Plane-wave PAW DFT on slabs in VASP 6.6.1, with no zero-point terms. A learned potential proposed the structures, r²SCAN+rVV10 converged them, and any other method is a single point on those. Where 17 saddles from the same search were set against experiments, mostly for small molecules on silicon and metals, r²SCAN+rVV10's energy from the gas was off by 0.38 eV on average (70% of their mean size), and too low in 16. Against seven measured activation energies of eliminations from silanes, halodisilanes and germanes in the gas, r²SCAN+rVV10 with zero-point terms was off by 0.18 eV on average (8%), and missed our mark on the changes between like reactions (0.28 eV off, or about 100% of their mean size). On those molecules ωB97M-V (7%) and CCSD(T) (5%) met our marks. The highest step of one atom's removal didn't predict the measured activation energies of eight whole etches of Si and SiO₂, and missed our mark. Three of those, all by halogens or their atoms, had a stage for which no path to a stable product was found, and the other five were off by 0.8 eV on average (about 80%). These checks, and any counts of repeated searches, are from calculations in our DFT code, another code. The quickest 26 of 28 steps that were searched afresh in both codes had the same sort of outcome, though in one a search found only a part of the path. Their r²SCAN+rVV10 barriers and other energies differed by a mean 0.018 eV (under 2%), and by at most 0.05 eV but for two reaction energies (0.13 and 0.28 eV), whose searches probably found different products. The other 2 weren't compared. RPBE has no dispersion term, so can put a state that dispersion binds, as it does a large adsorbed molecule, far too high. The methods' agreement is therefore also counted without it. A value “on a cluster” is a hybrid's on the slab, corrected to the named method on a cluster that is cut from it, and so isn't independent of that hybrid's."], "members": [{"member": "F", "note": "Its own record lists a doubt.", "r²SCAN+rVV10": -0.98, "HSE06-D3(BJ)": -0.76, "rev-vdW-DF2": -0.85, "RPBE": -0.49, "ωB97M-V on a cluster": -0.98}, {"member": "H", "note": "Its own record lists a doubt. It's to the lowest product found. The path's own is -0.62 eV in r²SCAN+rVV10. ", "r²SCAN+rVV10": -0.74, "HSE06-D3(BJ)": -0.55, "rev-vdW-DF2": -0.65, "RPBE": -0.32}], "agreement": {"margin": 0.03, "all methods but RPBE and ωB97M-V on a cluster": {"on_each_member's_sign": {"agree": 2, "disagree": 0}, "on_each_pair's_order": {"agree": 1, "disagree": 0}}, "all methods": {"on_each_member's_sign": {"agree": 2, "disagree": 0}, "on_each_pair's_order": {"agree": 1, "disagree": 0}}, "HSE06-D3(BJ) against r²SCAN+rVV10": {"on_each_member's_sign": {"agree": 2, "disagree": 0}, "on_each_pair's_order": {"agree": 1, "disagree": 0}, "mean_difference": 0.205, "mean_absolute_difference_as_percent_of_the_mean_size": 23.8, "mean_absolute_difference_in_changes_between_members_as_percent_of_their_mean_size": 12.5}, "rev-vdW-DF2 against r²SCAN+rVV10": {"on_each_member's_sign": {"agree": 2, "disagree": 0}, "on_each_pair's_order": {"agree": 1, "disagree": 0}, "mean_difference": 0.11, "mean_absolute_difference_as_percent_of_the_mean_size": 12.8, "mean_absolute_difference_in_changes_between_members_as_percent_of_their_mean_size": 16.7}, "RPBE against r²SCAN+rVV10": {"on_each_member's_sign": {"agree": 2, "disagree": 0}, "on_each_pair's_order": {"agree": 1, "disagree": 0}, "mean_difference": 0.455, "mean_absolute_difference_as_percent_of_the_mean_size": 52.9, "mean_absolute_difference_in_changes_between_members_as_percent_of_their_mean_size": 29.2}}}]}